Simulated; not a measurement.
{"series": "recombinative desorption, as the site's atoms change (reaction: Br* + H* → HBr(g); crystal: Si; face: (001)-2×1 with rebonded SB steps; cover of the other sites: H; site: two neighbouring rebonded atoms at a step's foot)", "what_changes": "the site's atoms", "about": "These values are gathered from the members' own records, and the series may have further members that aren't given here. A pair of members is compared in the methods that have both. The methods disagree on it if two put it in opposite orders, each by more than any stated margin, and it's otherwise too close to tell if one is within that margin. Signs are counted likewise. A percentage is null where the mean size is within the margin. Agreement between methods doesn't show that they're right.", "quantities": [{"quantity": "the largest rise on the whole way from the reactants to the products, any desorption included, in eV", "methods_and_checks": ["Plane-wave PAW DFT on slabs in the DFT code, with no zero-point terms. A learned potential proposed the structures, r²SCAN+rVV10 converged them, and any other method is a single point on those. This sort of step missed our check against measurements. Against 6 measured barriers to the desorption of H₂ from Si, Ge and diamond, and of HCl and HBr from Ge, with zero-point terms added and the lowest of our mechanisms for each, r²SCAN+rVV10 was off by 0.33 eV on average (15% of their mean size), and too high in 4. On the same structures the error was 0.34 eV (15%) in HSE06-D3(BJ), 0.43 eV (19%) in rev-vdW-DF2, 0.49 eV (21%) in RPBE. Of 8 differences over 0.3 eV between those cases, r²SCAN+rVV10 had the right sign in 8, and was off by 0.63 eV (39%) on average. Most of the references rest on desorption peaks with an assumed prefactor, and are uncertain by about 15%. The largest misses, on diamond, are each for one mechanism. RPBE has no dispersion term, so can put a state that dispersion binds, as it does a large adsorbed molecule, far too high. The methods' agreement is therefore also counted without it."], "members": [{"member": "at two neighbouring rebonded atoms at a step's foot (Ge–Br and Ge–H)", "note": "No saddle was found. Its own record lists a doubt.", "r²SCAN+rVV10": 2.56, "HSE06-D3(BJ)": 2.62, "rev-vdW-DF2": 2.4, "RPBE": 2.06}, {"member": "at two neighbouring rebonded atoms at a step's foot (Si–Br and Ge–H)", "note": "No saddle was found. Its own record lists a doubt.", "r²SCAN+rVV10": 2.92, "HSE06-D3(BJ)": 2.98, "rev-vdW-DF2": 2.79, "RPBE": 2.44}, {"member": "at two neighbouring rebonded atoms at a step's foot (Si–Br and Si–H)", "note": "No saddle was found.", "r²SCAN+rVV10": 3.25, "HSE06-D3(BJ)": 3.28, "rev-vdW-DF2": 3.18, "RPBE": 2.82}], "agreement": {"margin": 0.03, "all methods but RPBE": {"on_each_member's_sign": {"agree": 3, "disagree": 0}, "on_each_pair's_order": {"agree": 3, "disagree": 0}}, "all methods": {"on_each_member's_sign": {"agree": 3, "disagree": 0}, "on_each_pair's_order": {"agree": 3, "disagree": 0}}, "HSE06-D3(BJ) against r²SCAN+rVV10": {"on_each_member's_sign": {"agree": 3, "disagree": 0}, "on_each_pair's_order": {"agree": 3, "disagree": 0}, "mean_difference": 0.05, "mean_absolute_difference_as_percent_of_the_mean_size": 1.7, "mean_absolute_difference_in_changes_between_members_as_percent_of_their_mean_size": 4.3}, "rev-vdW-DF2 against r²SCAN+rVV10": {"on_each_member's_sign": {"agree": 3, "disagree": 0}, "on_each_pair's_order": {"agree": 3, "disagree": 0}, "mean_difference": -0.12, "mean_absolute_difference_as_percent_of_the_mean_size": 4.1, "mean_absolute_difference_in_changes_between_members_as_percent_of_their_mean_size": 13.0}, "RPBE against r²SCAN+rVV10": {"on_each_member's_sign": {"agree": 3, "disagree": 0}, "on_each_pair's_order": {"agree": 3, "disagree": 0}, "mean_difference": -0.47, "mean_absolute_difference_as_percent_of_the_mean_size": 16.2, "mean_absolute_difference_in_changes_between_members_as_percent_of_their_mean_size": 10.1}}}, {"quantity": "the reaction energy, in eV", "methods_and_checks": ["Plane-wave PAW DFT on slabs in the DFT code, with no zero-point terms. A learned potential proposed the structures, r²SCAN+rVV10 converged them, and any other method is a single point on those. This sort of step missed our check against measurements. Against 6 measured barriers to the desorption of H₂ from Si, Ge and diamond, and of HCl and HBr from Ge, with zero-point terms added and the lowest of our mechanisms for each, r²SCAN+rVV10 was off by 0.33 eV on average (15% of their mean size), and too high in 4. On the same structures the error was 0.34 eV (15%) in HSE06-D3(BJ), 0.43 eV (19%) in rev-vdW-DF2, 0.49 eV (21%) in RPBE. Of 8 differences over 0.3 eV between those cases, r²SCAN+rVV10 had the right sign in 8, and was off by 0.63 eV (39%) on average. Most of the references rest on desorption peaks with an assumed prefactor, and are uncertain by about 15%. The largest misses, on diamond, are each for one mechanism. RPBE has no dispersion term, so can put a state that dispersion binds, as it does a large adsorbed molecule, far too high. The methods' agreement is therefore also counted without it."], "members": [{"member": "at two neighbouring rebonded atoms at a step's foot (Ge–Br and Ge–H)", "note": "Its own record lists a doubt.", "r²SCAN+rVV10": 2.56, "HSE06-D3(BJ)": 2.62, "rev-vdW-DF2": 2.4, "RPBE": 2.06}, {"member": "at two neighbouring rebonded atoms at a step's foot (Si–Br and Ge–H)", "note": "Its own record lists a doubt.", "r²SCAN+rVV10": 2.92, "HSE06-D3(BJ)": 2.98, "rev-vdW-DF2": 2.79, "RPBE": 2.44}, {"member": "at two neighbouring rebonded atoms at a step's foot (Si–Br and Si–H)", "r²SCAN+rVV10": 3.25, "HSE06-D3(BJ)": 3.28, "rev-vdW-DF2": 3.18, "RPBE": 2.82}], "agreement": {"margin": 0.03, "all methods but RPBE": {"on_each_member's_sign": {"agree": 3, "disagree": 0}, "on_each_pair's_order": {"agree": 3, "disagree": 0}}, "all methods": {"on_each_member's_sign": {"agree": 3, "disagree": 0}, "on_each_pair's_order": {"agree": 3, "disagree": 0}}, "HSE06-D3(BJ) against r²SCAN+rVV10": {"on_each_member's_sign": {"agree": 3, "disagree": 0}, "on_each_pair's_order": {"agree": 3, "disagree": 0}, "mean_difference": 0.05, "mean_absolute_difference_as_percent_of_the_mean_size": 1.7, "mean_absolute_difference_in_changes_between_members_as_percent_of_their_mean_size": 4.3}, "rev-vdW-DF2 against r²SCAN+rVV10": {"on_each_member's_sign": {"agree": 3, "disagree": 0}, "on_each_pair's_order": {"agree": 3, "disagree": 0}, "mean_difference": -0.12, "mean_absolute_difference_as_percent_of_the_mean_size": 4.1, "mean_absolute_difference_in_changes_between_members_as_percent_of_their_mean_size": 13.0}, "RPBE against r²SCAN+rVV10": {"on_each_member's_sign": {"agree": 3, "disagree": 0}, "on_each_pair's_order": {"agree": 3, "disagree": 0}, "mean_difference": -0.47, "mean_absolute_difference_as_percent_of_the_mean_size": 16.2, "mean_absolute_difference_in_changes_between_members_as_percent_of_their_mean_size": 10.1}}}]}